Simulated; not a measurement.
{"material": "TiCu", "space_group": "P4/nmm (129)", "method": "Plane-wave PAW DFT in our DFT code, on a perfect, fully ordered crystal, which may really be disordered, or stable only at another pressure or temperature. The main method, r²SCAN, relaxed it at 0 K within its space group, and searched its primitive cell for a lower electronic or magnetic state. Its Fermi surface is in r²SCAN, PBEsol, LAK (the meta-GGA of Lebeda, Aschebrock and Kümmel) and HSE06, all from that structure and any moments, with no further search. Spin–orbit coupling is left out unless it's named. The interpolated bands were cut into sheets at a row of energies, for a thermal mean at 295 K, and Chambers's formula was summed over the electrons' semiclassical orbits on them, without magnetic breakdown. Except in any section on phonons, the scattering isn't calculated. Every state is assumed to have either the same mean free path λ or the same relaxation time, whose size then cancels from the weak-field Hall coefficient.", "definitions": "The Hall tensor R is that of E = (R B) × J, and is negative for electrons. Its mean is a third of its trace. The Hall density is 1/|eR|, from that mean, and counts the carriers only for a single round pocket. ρλ is the resistivity times an equal path, and its mean is that of the mean conductivity. The Hall mobility is the size of the mean R over the mean resistivity, so in an anisotropic metal it mixes directions. It's left out where the anisotropy is extreme, or puts it above the mobility for every choice of axes. The ballistic conductance is per area of the named plane. x lies along a, y in the plane of a and b, and z at right angles to both.", "tests": "Our tests, as shares of a Hall tensor's largest component (or of 0.5e-10 m³/C, if that is more), for assumed scattering: in the main method, finer meshes and sheets moved about 4,000 metals' tensors at 0 K by a median 0.3%, about one in 100 by over 10%, and the worst by 56%. Our own sum over the triangles stands in for the orbits where the usual sheets failed, where ρλ differs over tenfold between directions, or where the tensors at 0 and 295 K lie very far apart. In PBEsol, VASP with BoltzTraP2 repeated 131 cells of up to 8 atoms within a median 2.5% for equal paths and 5% for equal times, though a tenth were over about 20% off, and the worst 73%. The finer settings moved the mean transverse magnetoresistance at 100 T nm by a median 0.3% of itself and up to 20%, where it's over 0.001%. HSE06's k-mesh is twice as coarse as the others', and neither it nor the phonons' meshes were tested.", "lab_check": "Our Hall coefficients missed their lab check, which was fixed beforehand for equal paths. In 15 nonmagnetic compounds at room temperature, two of them silicides and none an aluminide, the main method's differed from the measured ones by a median 59%, with one sign wrong, and 5 of 14 elements' signs were wrong too. For equal times the compounds' differed by 57%, with no sign wrong. With the phonons' own scattering they differed by 39%, with no sign wrong, in the 14 that gave a value. Most of the measurements are of films or were read off figures, and three doubtful ones were left out. Other studies of three of our worst misses, which we looked for only afterwards, differ from those used by up to tenfold and lie nearer to ours, so these figures may overstate our errors up to twofold.", "series": ["The Cu–Ti system: Hall coefficients"], "doubts": ["Some of these results are doubtful; see the notes after them."], "with_the_phonons'_scattering": {"method": "The linearised Boltzmann equation was solved at 295 K, at each functional's own 0 K lattice and without spin–orbit coupling, with harmonic phonons and their couplings from density-functional perturbation theory. It leaves out thermal expansion, anharmonicity, defects and all other scattering. The mean free path is ρλ over the resistivity, averaged over three axes.", "by_method": {"r²SCAN": {"Hall_coefficient_1e-10_m3_C": {"field along a": 0.137, "field along c": 0.692, "mean": 0.322}, "resistivity_uohm_cm": {"along a": 16.3, "along c": 25.7, "mean": 18.6}, "mean_free_path_nm": 6.07, "Hall_mobility_cm2_V_s": 1.7, "cell_lengths_A": [3.1, 3.1, 5.872]}, "PBEsol": {"Hall_coefficient_1e-10_m3_C": {"field along a": 1.07, "field along c": 0.46, "mean": 0.866}, "resistivity_uohm_cm": {"along a": 15.0, "along c": 19.8, "mean": 16.3}, "mean_free_path_nm": 6.56, "Hall_mobility_cm2_V_s": 5.3, "cell_lengths_A": [3.077, 3.077, 5.839]}, "RPBE": {"Hall_coefficient_1e-10_m3_C": {"field along a": 0.881, "field along c": 0.579, "mean": 0.781}, "resistivity_uohm_cm": {"along a": 17.2, "along c": 23.9, "mean": 19.0}, "mean_free_path_nm": 6.08, "Hall_mobility_cm2_V_s": 4.1, "cell_lengths_A": [3.154, 3.154, 5.984]}}, "the_resistivity's_lab_check": "This method missed its lab check. At room temperature the main method differed from the measured phonon-limited resistivities of 10 compounds by a factor of 1.6 on average (7 too low). Studies of one compound can differ by 70%. It differed from 16 less certain values, most of which include defects' resistance, by a factor of 1.9 on average (15 too low)."}, "Hall_coefficient_at_295_K_for_assumed_scattering_1e-10_m3_C": {"r²SCAN": {"equal_mean_free_paths": {"field along a": 1.39, "field along c": 0.218, "mean": 1.0}, "equal_relaxation_times": {"field along a": -0.319, "field along c": 0.708, "mean": 0.023}}, "PBEsol": {"equal_mean_free_paths": {"field along a": 1.28, "field along c": -0.103, "mean": 0.817}, "equal_relaxation_times": {"field along a": 0.278, "field along c": 0.566, "mean": 0.374}}, "LAK": {"equal_mean_free_paths": {"field along a": 1.16, "field along c": 0.643, "mean": 0.99}, "equal_relaxation_times": {"field along a": -0.917, "field along c": 0.937, "mean": -0.299}}, "HSE06": {"equal_mean_free_paths": {"field along a": 0.251, "field along c": 0.5, "mean": 0.334}, "equal_relaxation_times": {"field along a": -1.3, "field along c": 0.952, "mean": -0.547}}}, "its_mean_for_equal_paths": {"sign": "All 4 methods with a value have it positive, though they share that assumption.", "range_across_methods_1e-10_m3_C": 0.666, "as_percent_of_their_mean_size": 85.0, "equal_times_give_the_opposite_sign_in": ["LAK", "HSE06"]}, "from_that_mean": {"r²SCAN": {"sign": "as of holes", "Hall_density_1e22_per_cm3": 6.24, "Hall_density_per_atom": 0.88, "Hall_mobility_for_each_nm_of_path_cm2_V_s": 0.889}, "PBEsol": {"sign": "as of holes", "Hall_density_1e22_per_cm3": 7.64, "Hall_density_per_atom": 1.08, "Hall_mobility_for_each_nm_of_path_cm2_V_s": 0.759}}, "by_band_in_r²SCAN_for_equal_paths": {"about": "The bands near the Fermi level, upwards in energy, but for those with next to no part. Two that a screw axis sticks together on a face of the zone count as one.", "bands": [{"percent_of_the_conductivity": 100.0, "part_of_the_mean_Hall_coefficient_1e-10_m3_C": 1.0}]}, "magnetoresistance": {"about": "The rise of the resistivity in a field, in % and to no finer than 0.001, for equal paths. It depends only on the field times the path. A mean is over fields and currents along x, y and z. These values have no lab check.", "transverse_mean": {"r²SCAN": {"100 T nm": 0.52, "1000 T nm": 21.0}, "PBEsol": {"100 T nm": 0.51, "1000 T nm": 19.0}, "LAK": {"100 T nm": 0.52, "1000 T nm": 21.0}, "HSE06": {"100 T nm": 0.46, "1000 T nm": 18.0}}, "longitudinal_mean": {"r²SCAN": {"100 T nm": 0.24, "1000 T nm": 7.6}, "PBEsol": {"100 T nm": 0.25, "1000 T nm": 9.0}, "LAK": {"100 T nm": 0.18, "1000 T nm": 5.2}, "HSE06": {"100 T nm": 0.16, "1000 T nm": 4.7}}, "in_r²SCAN_at_100_T_nm": {"field along x": {"current along x": 0.2, "current along y": 0.2, "current along z": 1.1}, "field along y": {"current along x": 0.2, "current along y": 0.2, "current along z": 1.1}, "field along z": {"current along x": 0.26, "current along y": 0.26, "current along z": 0.32}}}, "Fermi_surface": {"r²SCAN": {"rho_lambda_1e-16_ohm_m2": {"along a": 9.8, "along c": 16.0, "mean": 11.3}, "mean_speed_1e5_m_s": 4.27, "ballistic_conductance_1e15_S_m2": {"(001)": 0.507, "(100)": 0.73, "(110)": 0.7, "(101)": 0.704, "(111)": 0.688}}, "PBEsol": {"rho_lambda_1e-16_ohm_m2": {"along a": 9.6, "along c": 14.2, "mean": 10.8}, "mean_speed_1e5_m_s": 4.14, "ballistic_conductance_1e15_S_m2": {"(001)": 0.561, "(100)": 0.753, "(110)": 0.721, "(101)": 0.73, "(111)": 0.716}}, "LAK": {"rho_lambda_1e-16_ohm_m2": {"along a": 10.1, "along c": 19.8, "mean": 12.0}, "mean_speed_1e5_m_s": 4.36, "ballistic_conductance_1e15_S_m2": {"(001)": 0.434, "(100)": 0.703, "(110)": 0.672, "(101)": 0.668, "(111)": 0.652}}, "HSE06": {"rho_lambda_1e-16_ohm_m2": {"along a": 10.4, "along c": 21.3, "mean": 12.5}, "mean_speed_1e5_m_s": 5.35, "ballistic_conductance_1e15_S_m2": {"(001)": 0.404, "(100)": 0.683, "(110)": 0.643, "(101)": 0.645, "(111)": 0.623}}}, "at_0_K": {"Hall_coefficient_1e-10_m3_C": {"r²SCAN": {"equal_mean_free_paths": {"field along a": 1.49, "field along c": 0.127, "mean": 1.04}, "equal_relaxation_times": {"field along a": -0.298, "field along c": 0.704, "mean": 0.036}}}, "largest_change_of_a_component_with_finer_meshes_and_sheets_in_r²SCAN": {"equal_mean_free_paths": {"1e-10_m3_C": 0.004, "percent_of_the_largest_component": 0.2}, "equal_relaxation_times": {"1e-10_m3_C": 0.0, "percent_of_the_largest_component": 0.1}}}, "copper_calculated_likewise": {"Hall_coefficient_at_295_K_1e-10_m3_C": {"with_the_phonons'_scattering": {"r²SCAN": -0.399, "PBEsol": -0.389, "RPBE": -0.477}, "equal_mean_free_paths": {"r²SCAN": -0.357, "PBEsol": -0.358, "LAK": -0.35, "HSE06": -0.375}, "equal_relaxation_times": {"r²SCAN": -0.452, "PBEsol": -0.453, "LAK": -0.444, "HSE06": -0.472}}, "transverse_magnetoresistance_at_100_T_nm_percent": {"r²SCAN": 0.027, "PBEsol": 0.027, "LAK": 0.027, "HSE06": 0.028}}, "structure_in_r²SCAN": {"conventional_cell": {"lengths_A": [3.0995, 3.0995, 5.8723], "angles_deg": [90.0, 90.0, 90.0]}, "primitive_vectors_A": [[3.0995, 0.0, 0.0], [0.0, 3.0995, 0.0], [0.0, 0.0, 5.8723]], "fractional_sites": [["Ti", 0.5, 0.0, 0.1459], ["Ti", 0.0, 0.5, 0.8541], ["Cu", 0.5, 0.0, 0.6091], ["Cu", 0.0, 0.5, 0.3909]]}, "notes_on_the_results": {"doubts": ["In HSE06 the program warned of a possible lower state, with a gap or unpaired spins, though true metals can get that warning too. None was searched for.", "For a field along at least one axis, the Hall coefficient's sign depends on the scattering."]}, "run_times": ["r²SCAN relaxation of the crystal, with a search for lower electronic states, in our DFT code (4 atoms): 67 s on 32 vCPUs (AMD EPYC 9755).", "r²SCAN Fermi sheets at 295 K, with their orbits in a magnetic field, in our DFT code (4 atoms): 62 s on 16 vCPUs (Intel Xeon).", "r²SCAN Fermi sheets at 0 K, with their orbits in a magnetic field, in our DFT code, 2 runs (4 atoms): 10 to 12 s each on 16 vCPUs (AMD EPYC, AMD EPYC 9R45).", "PBEsol Fermi sheets at 295 K, with their orbits in a magnetic field, in our DFT code (4 atoms): 29 s on 16 vCPUs (AMD EPYC).", "LAK Fermi sheets at 295 K, with their orbits in a magnetic field, in our DFT code (4 atoms): 49 s on 16 vCPUs (AMD EPYC).", "HSE06 Fermi sheets at 295 K, with their orbits in a magnetic field, in our DFT code (4 atoms): 125 s on 16 vCPUs (AMD EPYC 9755).", "r²SCAN phonons and their Hall coefficient, in our DFT code (4 atoms): 2,333 s on 32 vCPUs (Intel Xeon).", "PBEsol relaxation of the crystal, with a search for lower electronic states, in our DFT code (4 atoms): 164 s on 32 vCPUs (Intel Xeon).", "PBEsol phonons and their Hall coefficient, in our DFT code (4 atoms): 797 s on 32 vCPUs (AMD EPYC).", "RPBE relaxation of the crystal, with a search for lower electronic states, in our DFT code (4 atoms): 58 s on 32 vCPUs (AMD EPYC 9755).", "RPBE phonons and their Hall coefficient, in our DFT code (4 atoms): 928 s on 32 vCPUs (Intel Xeon)."]}